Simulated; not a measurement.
{"formula": "Na3GaS3", "space_group": "P2_1/c", "property": "surface energy and band edges", "of": {"face": "(1 0 0)", "termination": "S, with Na at 0.11 Å beneath it as cut"}, "method": {"name": "r²SCAN on a slab, with HSE06 for the band edges that are marked so", "program": "dft", "known_error": "In our tests on ten faces, ionisation energies were on average 0.4 eV off in HSE06 and 0.8 in r²SCAN, and up to 1.1 and 1.7 too low (MgO), and seven faces' affinities 0.3 and 0.4 eV off on average, and up to 0.9 and 1.2; the surface energy is untested."}, "notes": ["The band edges are the crystal's own, and leave out the face's states in the gap.", "The cut breaks 20.0 Na–S (2.76 to 3.54 Å) bonds per nm², for the two new faces together.", "The slab is bare and stoichiometric. A learned potential (PET-OMat) chose its cut and starting positions, from which r²SCAN relaxed it, with its middle held. A reconstruction may have been missed.", "The remaining notes are on the crystal's structure and ground state.", "The gap in r²SCAN is typically 20 to 30% too narrow, by our tests."], "values": {"surface_energy_J_per_m2": 0.36, "ionisation_energy_eV": 5.43, "electron_affinity_eV": 1.92, "ionisation_energy_hse06_eV": 5.86, "electron_affinity_hse06_eV": 1.88, "gap_at_face_eV": 3.28, "filled_surface_states_above_valence_top_eV": 0.22, "tensile_surface_stress_averaged_over_directions_N_per_m": 0.1, "outer_atoms_move_out_from_slab_middle_A": {"S": -0.04}}, "structure": {"cell": {"a": 7.17, "b": 6.903, "c": 14.47, "beta": 118.94}, "sites": [["Na", "4e", 0.0672, 0.0365, 0.29], ["Na", "4e", 0.2722, 0.5044, 0.6104], ["Na", "4e", 0.3076, 0.0043, 0.6012], ["Ga", "4e", 0.332, 0.6416, 0.4168], ["S", "4e", 0.0491, 0.7447, 0.9258], ["S", "4e", 0.3431, 0.7417, 0.2725], ["S", "4e", 0.3538, 0.1969, 0.9302]], "relaxed_in": "r²SCAN", "starting_structure": "a calculated one from the Materials Project", "slab": {"atoms": 84, "thickness_A": 18.8, "surface_cell": {"a": 6.9, "b": 14.47, "gamma": 90.0}}}, "ground_state": {"method": "r²SCAN", "program": "dft", "energy_above_hull_meV_per_atom": 0, "magnetic_order": "none"}, "run_times": {"this_property": ["The learned potential PET-OMat, first guess at the structure, which DFT may not use (28 atoms): 14 s on 4 vCPUs (Intel Xeon).", "The learned potential PET-OMat, screening and relaxations of candidate slabs, 3 runs (at most 128 atoms): from 68 s (1 face) to 12 min (13 faces) on 16 vCPUs (AMD EPYC), summing to 15 min.", "r²SCAN relaxation in a fixed cell, 3 runs (cell with vacuum): from 65 s (28 atoms, 9 k-points, 5 steps) to 2.3 min (56 atoms, 6 k-points, 6 steps) on 4 vCPUs (Intel Xeon), summing to 5.0 min.", "r²SCAN relaxation in a fixed cell, 5 runs (cell with vacuum): from 28 s (56 atoms, 9 k-points, 4 steps) to 59 s (84 atoms, 6 k-points, 4 steps) on 16 vCPUs (AMD EPYC), summing to 3.5 min.", "r²SCAN single point, 10 runs: from 24 s (28 atoms, 4 k-points, cell with vacuum) to 6.1 min (56 atoms, 6 k-points, cell with vacuum) on 4 vCPUs, summing to 12 min.", "r²SCAN single point, 5 runs (cell with vacuum): from 17 s (56 atoms, 6 k-points) to 41 s (84 atoms, 6 k-points) on 16 vCPUs (AMD EPYC), summing to 2.3 min.", "r²SCAN single point with band energies, 4 runs (cell with vacuum): from 65 s to 1.9 min (both of those: 84 atoms, 6 k-points, bands at 14 k-points) on 16 vCPUs (AMD EPYC), summing to 6.2 min.", "r²SCAN single point with band energies, 2 runs (28 atoms, bands at 1 k-point): 14 s (8 k-points) and 15 s (12 k-points) on 4 vCPUs (AMD EPYC).", "HSE06 single point with band energies (28 atoms, 8 k-points, bands at 2 k-points): 27 s on 16 vCPUs (AMD EPYC).", "HSE06 single point, 4 runs (cell with vacuum): from 29 s (28 atoms, 4 k-points) to 52 s (56 atoms, 2 k-points) on 16 vCPUs (AMD EPYC), summing to 2.9 min.", "Together these used 9.2 vCPU-hours.", "These runs were for 4 cuts of its faces together."]}}